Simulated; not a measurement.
{"formula": "SrAuAl6", "space_group": "P4/mmm", "property": "Mössbauer parameters", "of": {"nucleus": "197Au"}, "method": {"name": "r²SCAN", "program": "dft", "known_error": "Those of linear gold(I) were 11 to 38% too small, and those of square-planar gold(III) up to 1.9 mm/s off, most of all where the measured one is near zero."}, "notes": ["Spin–orbit coupling is left out, which can move the gradients at and beside Au. In our tests it moved some heavy elements' by next to nothing, and Bi's in Bi₂Se₃ by over half.", "The line was fitted to shifts from −1.47 to +2.45 mm/s, so one outside that range may be further off."], "values": {"sites": {"Au": {"isomer_shift_mm_per_s": null, "quadrupole_splitting_mm_per_s": 0.28, "Vzz_1e21_V_per_m2": 2.66, "asymmetry": 0, "Vzz_axis": "along c"}}}, "structure": {"cell": {"a": 4.348, "c": 8.641}, "sites": [["Sr", "1a", 0, 0, 0], ["Au", "1b", 0, 0, 0.5], ["Al", "2h", 0.5, 0.5, 0.1512], ["Al", "4i", 0, 0.5, 0.3302]], "relaxed_in": "r²SCAN", "starting_structure": "a calculated one from the Open Quantum Materials Database"}, "ground_state": {"method": "r²SCAN", "program": "dft", "energy_above_hull_meV_per_atom": 5, "magnetic_order": "none"}, "notes_on_the_results": {"notes": ["The parameters are for atoms at rest. Velocities are for the γ ray of 77.3 keV. The splitting has the sign of eQVzz, for the ground level's tabulated quadrupole moment Q of +547 mb (Stone, IAEA, INDC(NDS)-0833, 2021).", "At Au the isomer shift comes out as +5.06 mm/s.", "At Au, a coarser mesh of k-points changes the quadrupole splitting by 0.04 mm/s.", "By Löwdin's projections in the DFT code, Au's d orbitals hold 9.49 electrons, and dxy + dx²−y² − (dxz + dyz)/2 − dz² is −0.02, with z along the axis of Vzz. These counts move charge from anions to cations, so they compare only between sites with like neighbours, and to about 0.03 electron. A positive imbalance makes Vzz more positive, but uneven p orbitals, which aren't counted, often outweigh it.", "The isomer shift is against a source in Pt, from the density at the nucleus by a straight line that is fitted to the measured shifts of 12 sites. It misses those by nearly a fifth of their range, so the shift isn't given as a value."]}, "run_times": {"this_property": ["r²SCAN single point with electric field gradients (8 atoms, 2,400 k-points): 61 s on 4 vCPUs (Intel Xeon).", "r²SCAN single point with electric field gradients on a coarser k-mesh as a check (8 atoms, 1,152 k-points): 26 s on 4 vCPUs (Intel Xeon).", "r²SCAN single point (8 atoms, 512 k-points): 9 s on 4 vCPUs (AMD EPYC).", "Together these used 6.4 vCPU-minutes."]}}